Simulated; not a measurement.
{"formula": "Sn2P2S6", "space_group": "Pc", "property": "formation and cohesive energy", "units": {"formation energy": "eV per atom", "cohesive energy": "eV per atom"}, "notes": ["The measured volume is a single paper's, mostly at room temperature, and other papers' can differ from it by 1 or 2%.", "These energies are for 0 K, without zero-point motion, and without spin–orbit coupling unless their method names it.", "The starting structure is a measured one from the Crystallography Open Database, with 20 atoms in the primitive cell.", "A method without structure_from relaxed the crystal itself. Its time sums all of its runs on this crystal, with any search of magnetic orders. A method with structure_from starts from that ground state, whose runs its time leaves out, and so does one with relaxed_again_from, which then relaxes the crystal by its own method. Runs on elements and free atoms, which many crystals share, are mostly left out too. Machines differ, so like runs' times can differ severalfold. K-points are counted before symmetry."], "caution": "Some of these results are doubtful; see the notes after them.", "calculated": {"the local density approximation": [{"method": "LDA", "program": "our DFT code", "notes": ["Its PAW files were made for PBE, and in tests two programs' LDA formation energies typically differed by 0.01 eV per atom, and by 0.02 in oxides."], "values": {"formation energy": -0.396}, "vCPU_hours": 0.36, "longest_run": "Our DFT code, LDA relaxation (20 atoms, 18 k-points, 7 steps): 24 s on 4 vCPUs (Intel Xeon)", "notes_on_the_results": {"notes": ["Its relaxed structure has space group P2_1/c.", "Its formation energy is from white Sn (space group I4_1/amd; LDA puts this form 18 meV per atom lower than grey Sn), black P (space group Cmce; measured enthalpies usually start from red P or else from white P, which lies higher) and orthorhombic S₈ (space group Fddd)."]}}], "GGAs": [{"method": "BLYP", "program": "our DFT code", "caution": "Some of these results are doubtful; see the notes after them.", "values": {"formation energy": -0.35}, "vCPU_hours": 1.1, "longest_run": "Our DFT code, BLYP relaxation (20 atoms, 24 k-points, 28 steps): 1.7 min on 16 vCPUs (Intel Xeon)"}, {"method": "PBE", "program": "VASP 6.6.1", "values": {"formation energy": -0.361}}, {"method": "PBE", "program": "our DFT code", "values": {"formation energy": -0.364}, "vCPU_hours": 0.45, "longest_run": "Our DFT code, PBE relaxation (20 atoms, 18 k-points, 8 steps): 28 s on 4 vCPUs (Intel Xeon)"}, {"method": "PBEsol", "program": "our DFT code", "values": {"formation energy": -0.384}, "vCPU_hours": 0.49, "longest_run": "Our DFT code, PBEsol single point with band energies (20 atoms, 24 k-points, bands at 74 k-points): 32 s on 16 vCPUs (Intel Xeon)", "notes_on_the_results": {"notes": ["Its formation energy is from white Sn (space group I4_1/amd; PBEsol puts this form 26 meV per atom lower than grey Sn), black P (space group Cmce; measured enthalpies usually start from red P or else from white P, which lies higher) and orthorhombic S₈ (space group Fddd)."]}}, {"method": "PBEsol", "program": "VASP 6.6.1", "values": {"formation energy": -0.38}, "notes_on_the_results": {"notes": ["Its formation energy is from white Sn (space group I4_1/amd; PBEsol puts this form 30 meV per atom lower than grey Sn), black P (space group Cmce; measured enthalpies usually start from red P or else from white P, which lies higher) and orthorhombic S₈ (space group Fddd)."]}}, {"method": "revPBE", "program": "our DFT code", "caution": "Some of these results are doubtful; see the notes after them.", "values": {"formation energy": -0.338}, "vCPU_hours": 0.63, "longest_run": "Our DFT code, revPBE relaxation (20 atoms, 24 k-points, 17 steps): 60 s on 16 vCPUs (Intel Xeon)"}, {"method": "RPBE", "program": "our DFT code", "caution": "Some of these results are doubtful; see the notes after them.", "values": {"formation energy": -0.341}, "vCPU_hours": 0.45, "longest_run": "Our DFT code, RPBE relaxation (20 atoms, 18 k-points, 15 steps): 69 s on 4 vCPUs (Intel Xeon)"}], "GGAs with dispersion forces": [{"method": "BEEF-vdW", "program": "VASP 6.6.1", "values": {"formation energy": -0.393}}, {"method": "optB86b-vdW", "program": "VASP 6.6.1", "values": {"formation energy": -0.406}, "notes_on_the_results": {"notes": ["Its formation energy is from white Sn (space group I4_1/amd; optB86b-vdW puts this form 23 meV per atom lower than grey Sn), black P (space group Cmce; measured enthalpies usually start from red P or else from white P, which lies higher) and orthorhombic S₈ (space group Fddd)."]}}, {"method": "optB88-vdW", "program": "VASP 6.6.1", "values": {"formation energy": -0.413}}, {"method": "PBE+D3", "program": "our DFT code", "values": {"formation energy": -0.405}, "vCPU_hours": 0.44, "longest_run": "Our DFT code, PBE+D3 relaxation (20 atoms, 24 k-points, 9 steps): 40 s on 4 vCPUs (Intel Xeon)", "notes_on_the_results": {"notes": ["Its relaxed structure has space group P2_1/c.", "Its formation energy is from white Sn (space group I4_1/amd; PBE+D3 puts this form 49 meV per atom lower than grey Sn), black P (space group Cmce; measured enthalpies usually start from red P or else from white P, which lies higher) and orthorhombic S₈ (space group Fddd)."]}}, {"method": "rev-vdW-DF2", "program": "VASP 6.6.1", "values": {"formation energy": -0.407}}, {"method": "revPBE+D3", "program": "our DFT code", "values": {"formation energy": -0.422}, "vCPU_hours": 0.3, "longest_run": "Our DFT code, revPBE+D3 relaxation (20 atoms, 24 k-points, 8 steps): 33 s on 4 vCPUs (Intel Xeon)", "notes_on_the_results": {"notes": ["Its relaxed structure has space group P2_1/c.", "Its formation energy is from white Sn (space group I4_1/amd; revPBE+D3 puts this form 96 meV per atom lower than grey Sn), black P (space group Cmce; measured enthalpies usually start from red P or else from white P, which lies higher) and orthorhombic S₈ (space group Fddd)."]}}, {"method": "rVV10", "program": "VASP 6.6.1", "values": {"formation energy": -0.41}}, {"method": "vdW-DF-cx", "program": "VASP 6.6.1", "values": {"formation energy": -0.399}, "notes_on_the_results": {"notes": ["Its formation energy is from white Sn (space group I4_1/amd; vdW-DF-cx puts this form 56 meV per atom lower than grey Sn), black P (space group Cmce; measured enthalpies usually start from red P or else from white P, which lies higher) and orthorhombic S₈ (space group Fddd)."]}}, {"method": "vdW-DF2", "program": "VASP 6.6.1", "values": {"formation energy": -0.409}}, {"method": "vdW-DF3-opt2", "program": "VASP 6.6.1", "values": {"formation energy": -0.407}, "notes_on_the_results": {"notes": ["Its formation energy is from white Sn (space group I4_1/amd; vdW-DF3-opt2 puts this form 13 meV per atom lower than grey Sn), black P (space group Cmce; measured enthalpies usually start from red P or else from white P, which lies higher) and orthorhombic S₈ (space group Fddd)."]}}], "meta-GGAs": [{"method": "LAK", "program": "VASP 6.6.1", "values": {"formation energy": -0.442}}, {"method": "MS2", "program": "VASP 6.6.1", "values": {"formation energy": -0.385}, "notes_on_the_results": {"notes": ["Its formation energy is from white Sn (space group I4_1/amd; MS2 puts this form 43 meV per atom lower than grey Sn), black P (space group Cmce; measured enthalpies usually start from red P or else from white P, which lies higher) and orthorhombic S₈ (space group Fddd)."]}}, {"method": "OFR2", "program": "VASP 6.6.1", "notes": ["In our tests this functional took one or more elements, which it isn't run on, to energies that seem too low by over 0.1 eV per atom. A compound could do the same."], "values": {"formation energy": -0.372}}, {"method": "r²SCAN", "program": "our DFT code", "values": {"formation energy": -0.415, "cohesive energy": 3.52}, "vCPU_hours": 0.49, "longest_run": "Our DFT code, r²SCAN single point (20 atoms, 24 k-points, spin-polarised): 38 s on 4 vCPUs (AMD EPYC)"}, {"method": "r²SCAN", "program": "VASP 6.6.1", "values": {"formation energy": -0.418, "cohesive energy": 3.5}}, {"method": "r²SCAN", "program": "ABINIT 10.8.3", "values": {"formation energy": -0.411}}, {"method": "r²SCAN+D3", "program": "our DFT code", "values": {"formation energy": -0.428}, "vCPU_hours": 0.51, "longest_run": "Our DFT code, r²SCAN+D3 single point (20 atoms, 24 k-points, spin-polarised): 41 s on 4 vCPUs (Intel Xeon)"}, {"method": "r²SCAN+D4", "program": "our DFT code", "values": {"formation energy": -0.428}, "vCPU_hours": 0.53, "longest_run": "Our DFT code, r²SCAN+D4 single point with band energies (20 atoms, 24 k-points, bands at 75 k-points): 40 s on 16 vCPUs (Intel Xeon)"}, {"method": "r²SCAN+rVV10", "program": "our DFT code", "values": {"formation energy": -0.429, "cohesive energy": 3.68}, "vCPU_hours": 0.72, "longest_run": "Our DFT code, r²SCAN+rVV10 single point with band energies (20 atoms, 24 k-points, bands at 75 k-points): 24 s on 16 vCPUs (AMD EPYC)"}, {"method": "SCAN", "program": "VASP 6.6.1", "values": {"formation energy": -0.413}}, {"method": "r²SCAN+rVV10, corrected for spin–orbit coupling", "program": "our DFT code", "structure_from": "r²SCAN+rVV10", "spin_orbit_shift_from": {"formation energy": "r²SCAN+rVV10+SOC in our DFT code"}, "values": {"formation energy": -0.423}, "vCPU_hours": 0.13, "longest_run": "Our DFT code, r²SCAN+rVV10+SOC single point with band energies (20 atoms, 18 k-points, bands at 14 k-points): 29 s on 16 vCPUs (AMD EPYC)"}, {"method": "r²SCAN, corrected for spin–orbit coupling", "program": "our DFT code", "structure_from": "r²SCAN", "spin_orbit_shift_from": {"formation energy": "r²SCAN+SOC in our DFT code"}, "values": {"formation energy": -0.41}, "vCPU_hours": 0.12, "longest_run": "Our DFT code, r²SCAN+SOC single point with band energies (20 atoms, 12 k-points, bands at 14 k-points): 27 s on 16 vCPUs (AMD EPYC)"}], "hybrid functionals": [{"method": "B3LYP", "program": "our DFT code", "caution": "Some of these results are doubtful; see the notes after them.", "values": {"formation energy": -0.385}, "vCPU_hours": 2.7, "longest_run": "Our DFT code, B3LYP relaxation (20 atoms, 12 k-points, 24 steps): 4.2 min on 16 vCPUs (AMD EPYC)"}, {"method": "HSE06", "program": "our DFT code", "caution": "Some of these results are doubtful; see the notes after them.", "values": {"formation energy": -0.386}, "vCPU_hours": 1.4, "longest_run": "Our DFT code, HSE06 relaxation (20 atoms, 12 k-points, 8 steps): 56 s on 16 vCPUs (AMD EPYC)"}, {"method": "HSE06", "program": "VASP 6.6.1", "caution": "Some of these results are doubtful; see the notes after them.", "values": {"formation energy": -0.38}}, {"method": "HSE06+D3", "program": "our DFT code", "values": {"formation energy": -0.43}, "vCPU_hours": 1.4, "longest_run": "Our DFT code, HSE06+D3 relaxation (20 atoms, 12 k-points, 10 steps): 66 s on 16 vCPUs (AMD EPYC)"}, {"method": "HSEsol", "program": "our DFT code", "values": {"formation energy": -0.402}, "vCPU_hours": 5.1, "longest_run": "Our DFT code, HSEsol relaxation (20 atoms, 12 k-points, 11 steps): 14 min on 16 vCPUs (AMD EPYC)"}, {"method": "PBE0", "program": "our DFT code", "caution": "Some of these results are doubtful; see the notes after them.", "values": {"formation energy": -0.39}, "vCPU_hours": 1.6, "longest_run": "Our DFT code, PBE0 relaxation (20 atoms, 12 k-points, 9 steps): 85 s on 16 vCPUs (AMD EPYC)"}, {"method": "r²SCAN0", "program": "our DFT code", "caution": "Some of these results are doubtful; see the notes after them.", "values": {"formation energy": -0.42}, "vCPU_hours": 1.6, "longest_run": "Our DFT code, r²SCAN0 relaxation (20 atoms, 12 k-points, 10 steps): 87 s on 16 vCPUs (AMD EPYC)"}, {"method": "r²SCANh", "program": "our DFT code", "values": {"formation energy": -0.418}, "vCPU_hours": 1.4, "longest_run": "Our DFT code, r²SCANh relaxation (20 atoms, 12 k-points, 9 steps): 82 s on 16 vCPUs (AMD EPYC)"}, {"method": "HSE06, corrected for spin–orbit coupling", "program": "our DFT code", "structure_from": "HSE06", "spin_orbit_shift_from": {"formation energy": "r²SCAN+SOC in our DFT code"}, "caution": "Some of these results are doubtful; see the notes after them.", "values": {"formation energy": -0.381}, "vCPU_hours": 1.6, "longest_run": "Our DFT code, HSE06+SOC single point with band energies (20 atoms, 8 k-points, bands at 3 k-points): 2.8 min on 32 vCPUs (AMD EPYC)"}]}, "without_a_value": [{"methods": ["AM05 in VASP"], "why": "It ran, and gave no value of this that we count. Its report says: Elemental S couldn't be calculated in AM05, so there is no formation energy."}, {"methods": ["revTPSS in VASP"], "why": "Our set-up doesn't run it."}, {"methods": ["r²SCAN-L in VASP"], "why": "Our set-up doesn't run it."}], "notes_on_the_results": {"notes_on_several_methods": [{"methods": ["BLYP", "revPBE", "RPBE", "B3LYP", "HSE06", "PBE0", "r²SCAN0", "HSE06, corrected for spin–orbit coupling"], "note": "Its relaxation moved far from the starting structure, so its bonding may differ from the real crystal's."}, {"methods": ["BLYP", "PBE", "revPBE", "RPBE", "BEEF-vdW", "optB88-vdW", "rev-vdW-DF2", "rVV10", "vdW-DF2", "LAK", "OFR2", "r²SCAN", "r²SCAN+D3", "r²SCAN+D4", "r²SCAN+rVV10", "SCAN", "r²SCAN+rVV10, corrected for spin–orbit coupling", "r²SCAN, corrected for spin–orbit coupling", "B3LYP", "HSE06", "HSE06+D3", "HSEsol", "PBE0", "r²SCAN0", "r²SCANh", "HSE06, corrected for spin–orbit coupling"], "note": "Its formation energy is from grey Sn (space group Fd-3m), black P (space group Cmce; measured enthalpies usually start from red P or else from white P, which lies higher) and orthorhombic S₈ (space group Fddd)."}]}}